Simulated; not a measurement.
{"formula": "SrAu2Sn2", "space_group": "I4/mmm", "property": "relaxed structure and formation energy", "method": {"name": "r²SCAN", "program": "dft", "known_error": "On alloys and other crystals with few anions or none in our tests, it missed measured formation enthalpies by 0.05 eV per atom and volumes by 1.5% on average. Its competing phases and elements may have used any of our builds. Put on one zero, their energies agreed within 0.13 meV per atom in nine of ten, but about one magnetic run in fifty ended in another state."}, "notes": ["A learned potential took the relaxation's first steps, and DFT finished it. No distortion of lower symmetry was looked for, except any that an order of spins or orbitals brings, so the crystal may be unstable against one.", "The values with spin–orbit coupling rest on a further run, with no atom moved. All the others leave it out.", "The hull is built from a list of measured and predicted phases of these elements, in the same method. Most of those were relaxed by a learned potential and then loosely by DFT, which in a few left the potential's cell as it was.", "In our tests the cohesive energies of 22 transition metals missed by 0.4 eV per atom on average, and a compound carries its elements' errors in proportion.", "The states at the Fermi level are averaged over about 0.1 eV.", "The formation energy is relative to fcc Sr (ferromagnetic in r²SCAN, unlike the real metal; the moments lower that metal by about 8 meV per Sr atom), fcc Au and grey Sn.", "r²SCAN puts grey tin, the reference for Sn, about 0.1 eV per atom too far below white tin, the metal (against the real difference in Mehl et al., arXiv:2010.07168). So a metal's formation energy can be about 0.1 eV too high for each Sn atom, as our fit to measured intermetallics also finds, with a wide scatter. That changes its energy above the hull only where elemental Sn is a competing phase."], "structure": {"cell": {"a": 4.813, "c": 11.045}, "sites": [["Sr", "2a", 0, 0, 0], ["Au", "4d", 0, 0.5, 0.25], ["Sn", "4e", 0, 0, 0.3711]], "relaxed_in": "r²SCAN", "before_relaxation": {"source": "a calculated one from the Open Quantum Materials Database", "space_group": "I4/mmm", "cell": {"a": 4.849, "c": 11.151}, "sites": [["Sr", "2a", 0, 0, 0], ["Au", "4d", 0, 0.5, 0.25], ["Sn", "4e", 0, 0, 0.3714]]}}, "values": {"formation_energy_eV_per_atom": -0.545, "energy_above_hull_meV_per_atom": 40, "cohesive_energy_eV_per_atom": 3.58, "band_gap_eV": 0.0, "states_at_fermi_level_per_eV_per_atom": 0.33, "unenhanced_sommerfeld_coefficient_mJ_per_K2_per_mol_of_atoms": 0.78, "density_g_per_cm3": 9.33, "volume_Å3_per_atom": 25.58, "magnetic_order": "none", "formation_energy_with_spin_orbit_eV_per_atom": -0.548, "band_gap_with_spin_orbit_eV": 0.0, "states_at_fermi_level_with_spin_orbit_per_eV_per_atom": 0.34, "dimensions_of_bonding": 3, "is_polar": false, "nearest_neighbours_Å": {"Au–Sn": 2.75, "Sr–Au": 3.66}, "neighbours": {"Sr": "8 Au at 3.66 Å and 8 Sn at 3.69 Å [2 more Sn at 4.10 Å]", "Au": "4 Sn at 2.75 Å, 4 Au at 3.40 Å and 4 Sr at 3.66 Å", "Sn": "4 Au at 2.75 Å, 1 Sn at 2.85 Å and 4 Sr at 3.69 Å [1 more Sr at 4.10 Å]"}, "lowest_mixture_of_other_formulas": [{"formula": "Sr4Au7Sn9", "space_group": "P-4m2", "share_of_atoms": 0.571, "formation_energy_eV_per_atom": -0.542, "structure_is_from": "the Materials Project"}, {"formula": "SrAu3Sn2", "space_group": "C2/m", "share_of_atoms": 0.343, "formation_energy_eV_per_atom": -0.511, "structure_is_by_analogy": true}, {"formula": "SrAuSn", "space_group": "Pnma", "share_of_atoms": 0.086, "formation_energy_eV_per_atom": -0.815, "structure_is_from": "the Materials Project"}], "energy_above_that_mixture_meV_per_atom": 10}, "notes_on_the_results": {"notes": ["The crystal lies 40 meV per atom above another structure of this formula, one from the Materials Project in space group P4/nmm. That structure has a formation energy of −0.585 eV per atom and 25.3 Å³ per atom, and is listed with 10 atoms in its primitive cell. On its own mesh of k-points, that structure's gap is zero in r²SCAN. The Materials Project or the COD lists a sample in that space group.", "The relaxed crystal is itself among the listed phases, one built by analogy with a form of SrAg₂Sn₂.", "No lower state came from starting with parallel spins."]}, "run_times": {"relaxation_and_ground_state": ["r²SCAN single point, 5 runs (5 atoms): from 10 s (75 k-points, spin-polarised) to 22 s (864 k-points) on 4 vCPUs, summing to 68 s.", "r²SCAN relaxation (5 atoms, 288 k-points, 6 steps): 11 s on 4 vCPUs (AMD EPYC).", "r²SCAN relaxation (5 atoms, 864 k-points, 5 steps): 12 s on 16 vCPUs (Intel Xeon).", "r²SCAN single point with band energies (5 atoms, 400 k-points, bands at 153 k-points): 31 s on 4 vCPUs (Intel Xeon).", "r²SCAN single point with density of states (5 atoms, 147 k-points, 1,176-point k-mesh for the density of states): 20 s on 4 vCPUs (Intel Xeon).", "r²SCAN+SOC single point with density of states (5 atoms, 147 k-points, 1,176-point k-mesh for the density of states): 25 s on 16 vCPUs (Intel Xeon).", "Together these used 19 vCPU-minutes."]}}